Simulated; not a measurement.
{"formula": "NaSmCl4", "space_group": "P-1", "property": "refractive index and optical absorption", "method": {"name": "r²SCAN+rVV10 by independent particles, moved to HSE06's gap, without excitons, local fields, phonons or spin–orbit coupling", "program": "our DFT code", "known_error": "We have no test with 4f electrons held in the core, and in our tests on 54 other crystals with direct gaps over 1.2 eV, it missed the refractive index measured below the gap by 3% on average."}, "notes": ["The 4f electrons of Sm are held in the core, so every transition from or to them is missing, and the real crystal can absorb light below these onsets.", "The onsets rest on HSE06's gap, which is too narrow in such halides, and leave out excitons, which lower a real edge and so take back part of that error. In our tests on five, that gap lay from 1.5 eV under the measured edge of absorption to 0.3 above it.", "Coordinates of k are in the reciprocal axes of the conventional cell.", "The remaining notes are on the crystal's structure and ground state.", "Sm is calculated as trivalent, with its 4f electrons held in the core, so their moment and levels are left out. Its PAW file is pslibrary's, regenerated with an added f projector that was set by agreement with VASP.", "Sm's empty 4f level may really lie below the conduction band, and narrow the gap.", "The gap in r²SCAN+rVV10 is usually too narrow, unless a real 4f level lies inside it."], "caution": "The crystal's structure or ground state is in some doubt; see the notes after the results.", "structure": {"cell": {"a": 6.55, "b": 6.718, "c": 6.965, "alpha": 89.89, "beta": 88.66, "gamma": 80.46}, "sites": [["Na", "2i", 0.2237, 0.1902, 0.0432], ["Sm", "2i", 0.2115, 0.7027, 0.4427], ["Cl", "2i", 0.06, 0.4963, 0.7521], ["Cl", "2i", 0.0841, 0.9949, 0.7202], ["Cl", "2i", 0.4001, 0.7847, 0.1213], ["Cl", "2i", 0.4189, 0.3022, 0.3838]], "relaxed_in": "r²SCAN+rVV10", "starting_structure": "a guess, made by putting other elements into another crystal's structure, and relaxing or resizing it with learned potentials"}, "values": {"refractive_index_at_long_wavelengths": 1.77, "electronic_permittivity": 3.13, "refractive_index_at_589_nm": 1.8, "refractive_index_at_589_nm_by_polarisation": {"at 23° from b": 1.78, "at 39° from a": 1.8, "at 25° from c": 1.82}, "birefringence_at_long_wavelengths": 0.034, "birefringence_at_589_nm": 0.038, "abbe_number": 39, "onset_of_direct_absorption_at_1_per_μm_eV": 5.88, "onset_above_band_gap_eV": 0.18, "onset_of_direct_absorption_at_10_per_μm_eV": 6.26, "direct_absorption_at_589_nm_per_μm": 0, "efficiency_of_an_ideal_solar_cell_0.5_μm_thick_by_direct_absorption_percent": 0.0}, "ground_state": {"method": "r²SCAN+rVV10", "program": "our DFT code", "energy_above_hull_meV_per_atom": 24, "magnetic_order_without_4f_moments": "none"}, "notes_on_the_results": {"notes": ["Every transition is moved up by 0.88 eV, which makes the least direct gap 5.75 eV, as in HSE06. The band gap in HSE06 is 5.70 eV, and without phonons nothing is absorbed between the two.", "The transition across r²SCAN+rVV10's least direct gap, at a point near k = (0.5, 0, 0.13), is forbidden or nearly so: its Kane energy 2|p|²/m is under 0.01 eV. The first transition at that point whose mean Kane energy is 1 eV or more lies 0.97 eV higher.", "Some polarisation reaches 1 per μm at 5.83 eV, and at 6.13 eV all of them do, a spread of 0.30 eV. The first polarisation lies at 20° from c and the last at 14° from b, 88° apart.", "Up to 13 eV, the mean ε₂, smoothed by 0.1 eV, has a peak of 5.7 at 8.8 eV.", "The remaining notes are on the crystal's structure and ground state.", "Learned potentials relaxed some other structures of this formula and put them higher, and DFT didn't calculate them, so one may still be lower."]}, "run_times": {"this_property": ["Our DFT code, HSE06 single point with band energies (12 atoms, 3×3×3 k-mesh, bands at 9 k-points): 72 s on 16 vCPUs (AMD EPYC).", "Our DFT code, r²SCAN+rVV10 single point with independent-particle optics (12 atoms, 60 k-points, 114 bands, k·p interpolation between the k-points): 38 s on 16 vCPUs (Intel Xeon).", "Our DFT code, r²SCAN+rVV10 single point with independent-particle optics (12 atoms, 60 k-points, 1 k-point for the optics, 42 empty bands): 18 s on 16 vCPUs (Intel Xeon).", "Together these used 34 vCPU-minutes."]}}